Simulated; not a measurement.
{"subject": "A step of wet etching: the Ge–Ge bond of Ge(GeH₃)₂(OH)–GeH₃, attacked in water by peracetic acid with HF, as an oxidant, with 3 further water molecules", "context": "The cluster is a free molecule that stands for one site of germanium, with no lattice to hold it. The etchant is met in mixtures of HF, H₂O₂ and acetic acid. Clusters and etchants are crossed systematically, so this needn't be a workable etch, and one step's rate isn't a film's etch rate.", "cluster_smiles": "[OH][Ge:1]([GeH3])([GeH3])[GeH3:2]", "etchant_smiles": "[OH:3][O:4]C(C)=O.F", "numbered_atoms": "1 is the centre, 2 leaves it, and 3 or an atom like it attacks, and parts from 4. Protons on N, O, S and halogens are free to move, so the names are of the starting forms.", "total_charge": 0, "method": {"search": "A learned potential (OrbMol-v2), with a correction for the solvent that we fitted to DFT, searched at random for the complexes, intermediates and saddles, with protons passing directly or by way of the other molecules. It kept only paths on which the named etchant breaks the named bond, though a water may bind the centre too, and which leave the cluster's other bonds whole. So an attack by another of the molecules, on another bond or on a capping group may be faster. Most of that search ran on a quicker network that we taught to copy the potential, which then refined the lowest. All structures are closed shells, so no path by way of radicals, or of the solid's own electrons and holes, was searched.", "structures_and_vibrations": "B3LYP-D4 in PySCF, in a C-PCM continuum of water with SMD's radii (but at least 2 Å for metals), then converged the lowest candidates, followed each saddle downhill to both its ends by relaxations in short steps, and gave the vibrations, by differences of its forces. Its basis is def2-SVP on H to F, and def2-TZVP on heavier atoms without the main groups' f functions, with diffuse functions on N, chalcogens and halogens. Every structure, vibration and energy here is from DFT or beyond. ", "energies": "Final energies are single points by PySCF, in the def2-TZVPD basis with density fitting, in SMD's continuum of water at 25 °C, with SMD18's radii for Br and I and at least 2 Å for each metal. Elements past Kr have def2's scalar-relativistic core potentials, and there is no other relativity, no spin–orbit coupling and no counterpoise correction. The second continuum is C-PCM, with 1.2 times the van der Waals radii (1.32 Å for H, and at least 2.4 Å for metals) and no surface tensions. The values in a vacuum are on the same structures. There most ions with two or more negative charges don't bind their last electrons, which only the basis holds in. CCSD(T) is a composite estimate of its basis limit in a vacuum, with ωB97M-V's solvation energy added: Hartree–Fock in quadruple zeta, MP2's correlation extrapolated from triple and quadruple zeta (both by PySCF), and Psi4's DLPNO-CCSD(T) less its local MP2 in triple zeta, with its normal cut-offs, but for a tight one on pairs and looser ones on triples. The bases are jun-cc-pV(n+d)Z for H, B to F and Al to Cl, cc-pwCVnZ for the d block, and aug-cc-pwCVnZ less its highest diffuse shell for the heavier p block, with core potentials from Cu on. The d block's outer cores and the heavier p block's d shells are correlated, and other cores are frozen. On 14 small reactions of ours, the local approximation was 0.014 eV (0.6% of their mean size) from canonical CCSD(T) on average, and at most 0.04 eV (3%), and bound every complex a little too weakly.", "charges_and_bond_orders": "Charges, Wiberg's bond orders (both in intrinsic atomic orbitals) and frontier levels are ωB97M-V's in SMD. Atoms are numbered by their lines in that point's own structure, and angles are in degrees.", "free_energies": "A free energy adds to each method's energy the zero-point and thermal terms of a rigid rotor and harmonic oscillator, with Grimme's free-rotor entropy for soft modes, at 1 mol/L. Each state is the lowest arrangement that was found for it, with no symmetry number or entropy of conformers, so values are for one bond. Changes of conformer and of hydrogen bonds, the moves of protons away from an intermediate's centre or within the reactants' and products' complexes, and a metal's uptake of water are all taken to be fast.", "barriers_and_rates": "The barrier is the largest rise in free energy along the path, from the separate reactants, their complex, or any intermediate that is reached before that rise's top. B3LYP-D4, with estimated thermal terms, judges which minima off the path are so reached. But where such a minimum seemed deep enough to raise the barrier, and its way in lay within about 30 kJ/mol of that top, ωB97M-V at 25 °C settles it for all methods. Every method's barrier is along the path that is lowest by ωB97M-V, which needn't be its own lowest. Rates are Eyring's, with no tunnelling or recrossing. The continuum is that of pure water at 25 °C at every temperature, which is a rough stand-in for a hot or concentrated bath, and its own entropy is counted in the energy. Bringing molecules together costs a gas's entropy here, so a barrier from the separate reactants probably grows too fast with temperature, by roughly 15 kJ/mol in 100 K, and these rates give no reliable activation energy."}, "known_errors": "These calculations missed their check against measurements, in every method. On 31 measured rates of molecules in water, ωB97M-V's barriers are 13 kJ/mol (17%) off on average, which is over a hundredfold in rate. It orders 49 of 53 clearly different pairs of molecules' rates rightly, but its differences are about as far off as the measured ones are large. Against 19 etch rates of Si, Ge and their compounds, each taken as one site's barrier, it's 27 kJ/mol (30%) off, and orders only 16 of 21 clear pairs rightly, so it doesn't predict selectivities. Its 22 activation energies are 30 kJ/mol (51%) too low on average. No molecule tested an oxidation, fluoride's attack on Si, or any bond of Si or Ge but Si–O, and nothing tested HfO₂, ZrO₂, a low-k film or any III–V compound but AlN. For bonds of Ge, ωB97M-V rightly makes SiGe slower than Si in TMAH, but with a barrier 40 kJ/mol (46%) too high. That of Ge in H₂O₂ is 57 (83%) too high, which wrongly makes it slower than Si there, though it really etches far faster. In our oxidations by peroxides, ωB97M-V is on average 14 kJ/mol (about 12% of the barrier) above CCSD(T) at 100 highest saddles whose O–O is over 1.7 Å, by up to 49, but on average level with it at 292 shorter ones. So a barrier with a long O–O is probably too high, and its choice between two mechanisms with unlike O–O lengths is unreliable. The products' complex is the lowest oxidised form that was found, which may lie further steps beyond the last saddle. In our own tests, three new searches in place of the one, with an earlier and less thorough way of following them up, moved 102 barriers by 4 kJ/mol (6%) on average, 13 of them by over 10, and by at most 26. Converging and vibrating the structures again in a triple-zeta basis on every atom moved 21 smaller cases' barriers by 1.2 kJ/mol (1.4%) on average, and by at most 4. The forces leave out the grid's response. Adding it, on a finer grid, moved 34 structures' free energies by 0.3 kJ/mol on average (0.4% of a typical barrier), and by at most 3.", "separate_reactants": {"about": "The zero of every level is the cluster alone at 1 mol/L, and the etchant together with its waters at 1 mol/L, each in the continuum. That leaves out the coming together of C₂H₄O₃ and HF from a dilute bath, whose free energy is +7 kJ/mol by ωB97M-V at 1 mol/L, from three waters round each.", "cluster": {"centre": "Ge2", "centre's_charge": 0.46, "centre's_neighbours": [{"atoms": "Ge2–Ge5", "group": "GeH₃, which leaves", "length_ang": 2.448, "bond_order": 0.95, "charge": 0.26}, {"atoms": "Ge2–O1", "group": "OH", "length_ang": 1.853, "bond_order": 0.73, "charge": -0.89, "hydrogen_bonds_accepted": 0, "angle_from_the_leaving_atom": 108}, {"atoms": "Ge2–Ge3", "group": "GeH₃", "length_ang": 2.44, "bond_order": 0.97, "charge": 0.28, "angle_from_the_leaving_atom": 113}, {"atoms": "Ge2–Ge4", "group": "GeH₃", "length_ang": 2.448, "bond_order": 0.95, "charge": 0.26, "angle_from_the_leaving_atom": 112}], "highest_filled_eV": -8.948, "lowest_empty_eV": 0.971}, "etchant_with_its_waters": {"molecules": "C₂H₄O₃ + HF + 3 H₂O", "highest_filled_eV": -11.069}}, "mechanism": "oxidation in several steps", "lowest_path_found": [{"point": "the reactants' complex", "molecules": "Ge₄H₁₀O + C₂H₄O₃ + HF + 3 H₂O", "free_energy_at_25_C_kJ_per_mol": {"ωB97M-V": 12.0, "PBE0-D3(BJ)": 7.4, "r²SCAN-D4": 10.2, "LC-ωPBE-D3(BJ)": 8.5, "ωB97M-V in C-PCM": 16.3}, "energy_without_thermal_terms_by_ωB97M-V_kJ_per_mol": -48.5, "centre": "Ge2", "centre's_charge": 0.43, "centre's_neighbours": [{"atoms": "Ge2–Ge5", "group": "GeH₃, which leaves", "length_ang": 2.449, "bond_order": 0.96, "charge": 0.27}, {"atoms": "Ge2–O1", "group": "OH", "length_ang": 1.867, "bond_order": 0.68, "charge": -0.78, "hydrogen_bonds_accepted": 2, "angle_from_the_leaving_atom": 105}, {"atoms": "Ge2–Ge3", "group": "GeH₃", "length_ang": 2.439, "bond_order": 0.97, "charge": 0.29, "angle_from_the_leaving_atom": 115}, {"atoms": "Ge2–Ge4", "group": "GeH₃", "length_ang": 2.444, "bond_order": 0.96, "charge": 0.28, "angle_from_the_leaving_atom": 114}]}, {"point": "held point 1", "what": "No lower saddle was found for this part, in which Ge2–O6 forms and H25 moves from O6 to F11. In its place this is the structure relaxed with Ge2–O6 held apart, from which DFT falls to the bonded side when it's let go.", "force_left_on_that_bond_eV_per_ang": 0.04, "free_energy_at_25_C_kJ_per_mol": {"ωB97M-V": 51.0, "PBE0-D3(BJ)": 52.8, "r²SCAN-D4": 55.5, "LC-ωPBE-D3(BJ)": 46.4, "ωB97M-V in C-PCM": 72.6}, "energy_without_thermal_terms_by_ωB97M-V_kJ_per_mol": -9.7, "centre": "Ge2", "centre's_charge": 0.38, "centre's_neighbours": [{"atoms": "Ge2–Ge5", "group": "GeH₃, which leaves", "length_ang": 2.451, "bond_order": 0.96, "charge": 0.3}, {"atoms": "Ge2–O1", "group": "OH₂", "length_ang": 1.989, "bond_order": 0.53, "charge": -0.67, "hydrogen_bonds_accepted": 0, "angle_from_the_leaving_atom": 99}, {"atoms": "Ge2–Ge3", "group": "GeH₃", "length_ang": 2.446, "bond_order": 0.97, "charge": 0.31, "angle_from_the_leaving_atom": 115}, {"atoms": "Ge2–Ge4", "group": "GeH₃", "length_ang": 2.449, "bond_order": 0.97, "charge": 0.31, "angle_from_the_leaving_atom": 123}, {"atoms": "Ge2–O6", "group": "OH(O)", "length_ang": 3.459, "bond_order": 0, "charge": -0.46, "hydrogen_bonds_accepted": 0, "angle_from_the_leaving_atom": 78}]}, {"point": "intermediate 1", "what": "an adduct", "molecules": "Ge₄C₂H₁₄O₄ + HF + 3 H₂O", "free_energy_at_25_C_kJ_per_mol": {"ωB97M-V": 15.0, "PBE0-D3(BJ)": 25.4, "r²SCAN-D4": 24.0, "LC-ωPBE-D3(BJ)": 18.9, "ωB97M-V in C-PCM": 16.9}, "energy_without_thermal_terms_by_ωB97M-V_kJ_per_mol": -41.6, "centre": "Ge2", "centre's_charge": 0.38, "centre's_neighbours": [{"atoms": "Ge2–Ge5", "group": "GeH₃, which leaves", "length_ang": 2.446, "bond_order": 0.96, "charge": 0.3}, {"atoms": "Ge2–O1", "group": "OH₂", "length_ang": 2.52, "bond_order": 0.17, "charge": -0.76, "hydrogen_bonds_accepted": 0, "angle_from_the_leaving_atom": 82}, {"atoms": "Ge2–Ge3", "group": "GeH₃", "length_ang": 2.445, "bond_order": 0.96, "charge": 0.29, "angle_from_the_leaving_atom": 115}, {"atoms": "Ge2–Ge4", "group": "GeH₃", "length_ang": 2.452, "bond_order": 0.96, "charge": 0.29, "angle_from_the_leaving_atom": 127}, {"atoms": "Ge2–O6", "group": "O(O)", "length_ang": 2.013, "bond_order": 0.48, "charge": -0.44, "hydrogen_bonds_accepted": 1, "angle_from_the_leaving_atom": 91}]}, {"point": "saddle 1", "what": "Between the two ends of its descents, Ge2–O7 forms, Ge5–O6 forms, Ge2–Ge5 breaks and O6–O7 breaks.", "unstable_mode_per_cm": "507i", "that_mode_mostly_changes": ["O6–O7", "Ge5–O6"], "free_energy_at_25_C_kJ_per_mol": {"ωB97M-V": 100.9, "PBE0-D3(BJ)": 90.2, "r²SCAN-D4": 62.8, "LC-ωPBE-D3(BJ)": 123.0, "ωB97M-V in C-PCM": 117.1}, "energy_without_thermal_terms_by_ωB97M-V_kJ_per_mol": 53.3, "centre": "Ge2", "centre's_charge": 0.52, "centre's_neighbours": [{"atoms": "Ge2–Ge5", "group": "GeH₃(O), which leaves", "length_ang": 2.57, "bond_order": 0.69, "charge": 0.35}, {"atoms": "Ge2–O1", "group": "OH₂", "length_ang": 2.247, "bond_order": 0.28, "charge": -0.73, "hydrogen_bonds_accepted": 0, "angle_from_the_leaving_atom": 88}, {"atoms": "Ge2–Ge3", "group": "GeH₃", "length_ang": 2.442, "bond_order": 0.95, "charge": 0.29, "angle_from_the_leaving_atom": 121}, {"atoms": "Ge2–Ge4", "group": "GeH₃", "length_ang": 2.442, "bond_order": 0.95, "charge": 0.29, "angle_from_the_leaving_atom": 116}, {"atoms": "Ge2–O6", "group": "O(Ge)(O)", "length_ang": 1.906, "bond_order": 0.61, "charge": -0.51, "hydrogen_bonds_accepted": 1, "angle_from_the_leaving_atom": 65}, {"atoms": "Ge2–O7", "group": "O(C)(O)", "length_ang": 3.126, "bond_order": 0.07, "charge": -0.37, "hydrogen_bonds_accepted": 0, "angle_from_the_leaving_atom": 94}], "other_changing_bonds": [{"atoms": "Ge5–O6", "length_ang": 2.465, "bond_order": 0.23}, {"atoms": "O6–O7", "length_ang": 1.739, "bond_order": 0.6}], "other_imaginary_modes_counted_as_real_per_cm": ["40i"]}, {"point": "the products' complex", "molecules": "Ge₄H₁₀O₂ + C₂H₄O₂ + HF + 3 H₂O", "free_energy_at_25_C_kJ_per_mol": {"ωB97M-V": -359.1, "PBE0-D3(BJ)": -347.7, "r²SCAN-D4": -352.2, "LC-ωPBE-D3(BJ)": -361.5, "ωB97M-V in C-PCM": -344.3}, "energy_without_thermal_terms_by_ωB97M-V_kJ_per_mol": -424.9, "centre": "Ge2", "centre's_charge": 0.9, "centre's_neighbours": [{"atoms": "Ge2–Ge5", "group": "GeH₃(O), which leaves", "length_ang": 3.266, "bond_order": 0, "charge": 0.81}, {"atoms": "Ge2–O1", "group": "OH", "length_ang": 1.828, "bond_order": 0.74, "charge": -0.82, "hydrogen_bonds_accepted": 1}, {"atoms": "Ge2–Ge3", "group": "GeH₃", "length_ang": 2.446, "bond_order": 0.94, "charge": 0.28}, {"atoms": "Ge2–Ge4", "group": "GeH₃", "length_ang": 2.449, "bond_order": 0.93, "charge": 0.27}, {"atoms": "Ge2–O6", "group": "O(Ge)", "length_ang": 1.842, "bond_order": 0.69, "charge": -0.89, "hydrogen_bonds_accepted": 2}]}], "barrier": {"at_25_C_kJ_per_mol": {"ωB97M-V": 100.9, "PBE0-D3(BJ)": 90.2, "r²SCAN-D4": 62.8, "LC-ωPBE-D3(BJ)": 123.0, "ωB97M-V in C-PCM": 117.1}, "range_over_the_methods_kJ_per_mol": 60.2, "that_range_as_percent_of_ωB97M-V's_barrier": 60, "by_ωB97M-V_it_runs": "from the separate reactants to saddle 1", "its_parts_by_ωB97M-V_kJ_per_mol": {"energy_in_a_vacuum": 102.5, "the_continuum": -49.2, "zero_point_energy": -1.6, "thermal_enthalpy": 7.3, "minus_T_times_entropy": 41.8}, "the_same_rise_by_the_structures'_B3LYP-D4_kJ_per_mol": 73.6}, "rates": [{"celsius": 25, "barrier_by_ωB97M-V_kJ_per_mol": 100.9, "log10_of_the_rate_per_second_with_1_mol_per_L_of_etchant_with_its_parts_together": {"ωB97M-V": -4.9, "PBE0-D3(BJ)": -3.0, "r²SCAN-D4": 1.8, "LC-ωPBE-D3(BJ)": -8.8, "ωB97M-V in C-PCM": -7.7}}, {"celsius": 80, "barrier_by_ωB97M-V_kJ_per_mol": 109.6, "log10_of_the_rate_per_second_with_1_mol_per_L_of_etchant_with_its_parts_together": {"ωB97M-V": -3.3, "PBE0-D3(BJ)": -1.8, "r²SCAN-D4": 2.3, "LC-ωPBE-D3(BJ)": -6.6, "ωB97M-V in C-PCM": -5.7}}], "net_reaction": {"about": "That bond's reaction with the neutral reagent, between separate molecules in the continuum with no explicit water, each at 1 mol/L but for water, which is pure. The path's own products may differ from these, as by taking up water. Against eight measured equilibria, ωB97M-V's net reactions are 28 kJ/mol (109%) too favourable for the four in which HF replaces a borate's OH, and 6 (47%) off on average for the rest.", "smiles": "CC(=O)OO + [OH][Ge]([GeH3])([GeH3])[GeH3] >> CC(=O)O + [OH][Ge]([GeH3])([GeH3])[O][GeH3]", "free_energy_at_25_C_kJ_per_mol": {"ωB97M-V": -367.2, "PBE0-D3(BJ)": -347.2, "r²SCAN-D4": -351.0, "LC-ωPBE-D3(BJ)": -365.9, "CCSD(T)": -369.4, "ωB97M-V in C-PCM": -359.8}, "energy_without_thermal_terms_by_ωB97M-V_kJ_per_mol": -372.5}, "other_saddles_or_held_points": {"about": "These are the structures' own B3LYP-D4 energies, with no thermal terms, above the reactants' complex. None is on the paths above.", "list": [{"between": ["intermediate 1", "a side reaction's product"], "is_a_saddle": true, "energy_kJ_per_mol": 79.0, "changing_bonds_ang": ["O–Ge 2.27", "Ge–Ge 2.59", "Ge–O 3.14", "Ge–O 2.51", "O–O 1.79"]}, {"between": ["the products' complex", "a side reaction's product"], "is_a_saddle": true, "energy_kJ_per_mol": 83.2, "changing_bonds_ang": ["O–Ge 2.38", "Ge–Ge 2.57", "Ge–O 1.91", "Ge–O 2.82", "Ge–O 2.49", "O–O 1.73"]}, {"between": ["the reactants' complex", "the products' complex"], "is_a_saddle": true, "energy_kJ_per_mol": 88.2, "changing_bonds_ang": ["Ge–Ge 2.54", "Ge–O 2.14", "Ge–O 2.50", "O–O 1.65", "F–H 1.34", "O–H 1.07"]}, {"between": ["the reactants' complex", "the products' complex"], "is_a_saddle": true, "energy_kJ_per_mol": 103.7, "changing_bonds_ang": ["Ge–Ge 2.62", "Ge–O 2.51", "Ge–O 2.39", "O–O 1.75"]}]}, "starts_in_the_search": 19609, "series": ["Ge–GeH₃, with OH or GeH₃ on the centre, in which what changes is the number of GeH₃ groups on the centre", "Ge(OH)–GeH₃, with SiH₃ or GeH₃ on the centre, in which what changes is the number of GeH₃ groups on the centre", "M(OH) with three M′H₃ groups, one of which leaves, in which what changes is the elements M and M′", "Ge(GeH₃)₂(OH)–GeH₃ with each etchant"], "structures_ang": {"the separate cluster": ["O 1.808 0.984 -0.810", "Ge 0.306 0.133 -0.140", "Ge 0.783 -2.222 -0.567", "Ge 0.159 0.662 2.246", "Ge -1.631 0.958 -1.389", "H 1.740 1.945 -0.694", "H 2.061 -2.662 0.175", "H -0.398 -3.080 -0.070", "H 0.976 -2.472 -2.077", "H 1.419 0.174 2.992", "H 0.029 2.186 2.452", "H -1.077 -0.023 2.864", "H -1.779 2.484 -1.209", "H -2.918 0.277 -0.878", "H -1.479 0.656 -2.895"], "the reactants' complex": ["O 0.104 -0.573 -0.755", "Ge 0.348 -1.811 0.621", "Ge 2.763 -1.720 0.958", "Ge -0.450 -3.933 -0.288", "Ge -0.979 -0.953 2.493", "O 1.211 1.730 -0.364", "O 0.998 1.916 1.037", "C -0.087 2.673 1.316", "C -0.191 2.921 2.789", "O -0.846 3.098 0.469", "F 0.625 1.557 -3.867", "O 1.270 -0.642 -3.110", "O -2.429 0.010 -1.429", "O -1.443 2.435 -2.207", "H -0.860 -0.414 -0.956", "H 3.187 -2.846 1.922", "H 3.177 -0.365 1.563", "H 3.490 -1.913 -0.388", "H -0.235 -5.063 0.738", "H 0.319 -4.279 -1.580", "H -1.954 -3.841 -0.618", "H -1.838 -2.077 3.107", "H -1.910 0.160 1.972", "H -0.072 -0.371 3.594", "H 0.773 0.823 -0.521", "H 0.503 2.294 3.361", "H -1.226 2.732 3.104", "H 0.038 3.983 2.969", "H 0.898 0.614 -3.571", "H 0.881 -1.340 -3.661", "H 0.839 -0.728 -2.208", "H -2.980 0.148 -0.644", "H -2.182 0.920 -1.736", "H -1.055 2.676 -1.340", "H -0.686 2.177 -2.770"], "held point 1": ["O -1.159 -2.487 -0.944", "Ge -0.016 -1.121 -0.060", "Ge 2.129 -2.289 -0.188", "Ge -0.367 0.668 -1.696", "Ge -1.050 -1.124 2.163", "O 1.856 1.264 1.605", "O 2.263 1.366 0.236", "C 3.592 1.231 0.070", "C 3.939 1.242 -1.389", "O 4.373 1.089 0.989", "F 0.028 2.836 1.728", "O -3.560 -1.773 -0.843", "O -3.707 0.856 -0.350", "O -2.454 2.182 1.658", "H -1.077 -3.379 -0.561", "H 3.092 -1.713 0.862", "H 2.733 -2.128 -1.595", "H 1.881 -3.783 0.100", "H 0.889 0.773 -2.577", "H -0.647 2.013 -1.015", "H -1.566 0.262 -2.573", "H -2.574 -0.966 2.031", "H -0.473 -0.011 3.048", "H -0.740 -2.496 2.796", "H 1.050 1.953 1.631", "H 3.160 1.722 -1.993", "H 4.905 1.748 -1.524", "H 4.044 0.195 -1.718", "H -2.178 -2.225 -0.926", "H -4.012 -1.880 -1.694", "H -3.588 -0.794 -0.643", "H -3.483 1.338 -1.160", "H -3.189 1.307 0.368", "H -2.617 1.714 2.490", "H -1.476 2.410 1.675"], "intermediate 1": ["O -1.375 -2.860 0.331", "Ge 0.285 -0.964 0.272", "Ge 1.904 -2.769 -0.042", "Ge -0.833 -0.260 -1.793", "Ge -0.506 -0.659 2.567", "O 1.553 0.586 0.469", "O 2.235 0.853 -0.767", "C 2.012 2.104 -1.222", "C 2.729 2.330 -2.518", "O 1.306 2.911 -0.651", "F 3.352 0.355 2.147", "O -3.719 -1.510 0.509", "O -3.212 1.193 0.364", "O -0.931 2.599 1.058", "H -2.261 -2.412 0.379", "H 2.048 -3.591 1.255", "H 3.284 -2.194 -0.420", "H 1.431 -3.709 -1.169", "H 0.020 -0.775 -2.972", "H -0.920 1.273 -1.886", "H -2.236 -0.873 -1.902", "H -2.019 -0.404 2.625", "H 0.232 0.531 3.211", "H -0.177 -1.942 3.355", "H 2.632 0.438 1.474", "H 3.293 3.271 -2.448", "H 3.399 1.500 -2.770", "H 1.968 2.444 -3.306", "H -1.369 -3.326 -0.519", "H -4.129 -1.651 1.376", "H -3.496 -0.547 0.486", "H -3.395 1.476 -0.545", "H -2.357 1.629 0.594", "H -0.626 2.391 1.954", "H -0.122 2.558 0.506"], "saddle 1": ["O 1.349 -1.552 2.052", "Ge 0.603 -0.169 0.446", "Ge 2.561 1.250 0.787", "Ge 0.608 -2.036 -1.129", "Ge -1.540 0.162 1.824", "O -0.688 0.998 -0.332", "O -0.386 1.599 -1.936", "C -1.078 0.968 -2.825", "C -0.775 1.375 -4.247", "O -1.916 0.088 -2.559", "F -3.156 -1.146 -4.272", "O 1.701 -0.125 4.335", "O -0.267 3.613 0.600", "O -0.535 -3.500 2.195", "H 1.448 -1.082 2.922", "H 3.839 0.390 0.765", "H 2.464 1.972 2.145", "H 2.622 2.299 -0.339", "H 1.710 -3.044 -0.753", "H 0.873 -1.489 -2.544", "H -0.761 -2.741 -1.103", "H -1.034 -0.120 3.258", "H -2.492 -0.966 1.381", "H -2.275 1.509 1.836", "H -2.637 -0.624 -3.600", "H -0.324 0.509 -4.757", "H -0.089 2.229 -4.293", "H -1.720 1.617 -4.756", "H 2.043 0.721 4.003", "H 0.684 -2.278 2.183", "H 0.817 0.092 4.675", "H -0.421 2.696 0.282", "H 0.616 3.833 0.270", "H -1.389 -3.045 2.116", "H -0.457 -4.006 1.370"], "the products' complex": ["O -0.641 0.187 1.371", "Ge 0.747 1.308 0.975", "Ge -0.169 3.079 -0.442", "Ge 1.977 1.791 3.037", "Ge 3.496 0.624 -0.649", "O 1.806 0.218 -0.065", "O -2.333 0.451 -1.678", "C -3.018 -0.362 -1.058", "C -4.284 -0.962 -1.596", "O -2.690 -0.800 0.142", "F 0.309 -1.969 2.780", "O 0.237 -0.556 -2.222", "O -0.367 -2.971 -1.107", "O 1.490 -2.343 0.754", "H -1.236 -2.845 -0.694", "H 0.603 4.378 -0.151", "H 0.008 2.693 -1.919", "H -1.658 3.280 -0.114", "H 2.521 0.476 3.624", "H 1.026 2.462 4.044", "H 3.144 2.740 2.717", "H 4.429 0.512 0.566", "H 3.448 2.052 -1.212", "H 3.777 -0.436 -1.720", "H 1.687 -1.417 0.444", "H -5.096 -0.854 -0.861", "H -4.562 -0.490 -2.546", "H -4.124 -2.041 -1.753", "H -0.374 -0.533 1.985", "H -0.602 -0.080 -2.059", "H 0.827 -0.259 -1.492", "H -0.199 -2.121 -1.592", "H 0.817 -2.674 0.097", "H 0.852 -2.174 1.887", "H -1.847 -0.363 0.510"]}, "run_times": ["search by a learned potential (OrbMol-v2) plus a model of solvation, 3 runs (35 atoms): 668 to 1,150 s each on 32 vCPUs (AMD EPYC, Intel Xeon).", "convergence of saddles, with the descents to their ends, by B3LYP-D4 in C-PCM water, in PySCF, 8 runs (35 atoms): 188 to 5,104 s each on 16 vCPUs (AMD EPYC).", "relaxation of the lowest candidates by B3LYP-D4 in C-PCM water, in PySCF, 5 runs (35 atoms): 1,282 to 1,841 s each on 16 vCPUs (AMD EPYC, Intel Xeon).", "vibrations by B3LYP-D4 in C-PCM water, in PySCF, 10 runs (35 atoms): 1,072 to 1,979 s each on 32 vCPUs (AMD EPYC, Intel Xeon).", "def2-TZVPD single points in PySCF, in four functionals in SMD water, and in ωB97M-V also in C-PCM and a vacuum, 6 runs (35 atoms): 944 to 1,302 s each on 16 vCPUs (AMD EPYC, Intel Xeon).", "search by a learned potential (OrbMol-v2) plus a model of solvation, 3 runs (15 to 20 atoms): 31 to 1,059 s each on 16 vCPUs (AMD EPYC, Intel Xeon).", "relaxation of the lowest candidates by B3LYP-D4 in C-PCM water, in PySCF, 2 runs (15 to 16 atoms): 80 to 295 s each on 8 vCPUs (AMD EPYC).", "vibrations by B3LYP-D4 in C-PCM water, in PySCF, 3 runs (15 to 20 atoms): 257 to 342 s each on 16 vCPUs (AMD EPYC).", "relaxation of the lowest candidates by B3LYP-D4 in C-PCM water, in PySCF, 3 runs (8 to 20 atoms): 30 to 468 s each on 4 vCPUs (AMD EPYC).", "search by a learned potential (OrbMol-v2) plus a model of solvation, 2 runs (8 to 9 atoms): 22 to 279 s each on 4 vCPUs (AMD EPYC).", "vibrations by B3LYP-D4 in C-PCM water, in PySCF, 2 runs (8 to 9 atoms): 50 to 58 s each on 4 vCPUs (AMD EPYC).", "def2-TZVPD single points in PySCF, in four functionals in SMD water, and in ωB97M-V also in C-PCM and a vacuum, 5 runs (8 to 20 atoms): 44 to 403 s each on 4 vCPUs (AMD EPYC)."]}